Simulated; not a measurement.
{"formula": "NaBe2GaF8", "space_group": "C2/m", "property": "spin–orbit splittings at the band edges", "method": {"name": "r²SCAN with spin–orbit coupling", "program": "dft", "known_error": "In our tests on 11 semiconductors with no atom heavier than tellurium, r²SCAN's split-off energies were typically 5% under the measured ones (in Carrier and Wei, arXiv:cond-mat/0403409), while its gaps are usually too narrow, and its spin splittings have had only one test against measurement (Sakano et al., arXiv:1205.3005)."}, "notes": ["The bands, and so the gap, were made self-consistent with spin–orbit coupling, with no atom moved.", "The crystal has an inversion, which with time reversal keeps every level twofold, so no band's spins are split.", "Coordinates of k are in the reciprocal axes of the conventional cell.", "The remaining notes are on the crystal's structure and ground state.", "The gap of a halide in r²SCAN is typically 25 to 35% too narrow, by our tests."], "values": {"r²SCAN_gap_without_the_coupling_eV": 6.61, "r²SCAN_gap_with_the_coupling_eV": 6.61, "valence_top_at": "zone-boundary point k = (0, 0, 0.5)", "conduction_bottom_at": "Γ", "valence_spin_splitting_meV": 0, "valence_spin_splitting_coefficient_α_eV_Å": 0, "conduction_spin_splitting_meV": 0, "conduction_spin_splitting_coefficient_α_eV_Å": 0}, "structure": {"cell": {"a": 7.773, "b": 5.231, "c": 6.933, "beta": 89.36}, "sites": [["Na", "2a", 0, 0, 0], ["Be", "4i", 0.3608, 0, 0.2763], ["Ga", "2c", 0, 0, 0.5], ["F", "4i", 0.2372, 0, 0.4576], ["F", "4i", 0.2776, 0, 0.0878], ["F", "8j", 0.0228, 0.2519, 0.6963]], "relaxed_in": "r²SCAN", "starting_structure": "a calculated one from the Alexandria database"}, "ground_state": {"method": "r²SCAN", "program": "dft", "energy_above_hull_meV_per_atom": 39, "magnetic_order": "none"}, "notes_on_the_results": {"notes": ["Without the coupling, neither edge is a threefold level that lies clear of the other bands, so no split-off energy is given."]}, "run_times": {"this_property": ["r²SCAN+SOC single point with band energies (12 atoms, 60 k-points, with a search for the band edges over many further k-points): 14 s on 16 vCPUs (Intel Xeon)."]}}